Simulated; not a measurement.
{"formula": "GdCuI", "space_group": "C2/m", "property": "band gap", "method": {"name": "HSE06, without phonons or spin–orbit coupling", "program": "dft", "known_error": "In our tests HSE06 left no gap in two magnets that are measured to have one of about 1 eV or more."}, "notes": ["The calculation keeps the crystal's symmetry, so it could miss a gap that needs orbitals or charges to order, or atoms to pair.", "The remaining notes are on the crystal's structure and ground state.", "Without a U, r²SCAN+rVV10 can turn an insulating oxide or halide with moments into a metal."], "caution": "The crystal's structure or ground state is in some doubt; see the notes after the results.", "values": {"band_gap_eV": 0.0}, "structure": {"cell": {"a": 7.207, "b": 4.112, "c": 11.324, "beta": 91.67}, "sites": [["Gd", "4i", 0.0195, 0, 0.3386], ["Cu", "4i", 0.3354, 0, 0.5018], ["I", "4i", 0.3415, 0, 0.1524]], "relaxed_in": "r²SCAN+rVV10", "starting_structure": "a calculated one from the Alexandria database"}, "ground_state": {"method": "r²SCAN+rVV10", "program": "dft", "energy_above_hull_meV_per_atom": 10, "band_gap_eV": 0.0, "band_gap_with_spin_orbit_eV": 0.0, "magnetic_order": "antiferromagnetic"}, "notes_on_the_results": {"notes": ["The bands touch, cross or nearly do, so any gap is under 0.05 eV.", "The band edges aren't followed once the gap has closed, so how far the bands overlap or have crossed is unknown.", "The remaining notes are on the crystal's structure and ground state.", "The crystal's relaxation began in space group P-3m1 with 6 atoms in the primitive cell, and didn't keep that symmetry.", "Against the structure on which the magnetic orders were first compared, the lowest one's relaxation strains the crystal by up to 1.8% and shifts atoms by up to 0.14 Å.", "r²SCAN+rVV10 can choose the wrong magnetic order in a metal."]}, "run_times": {"this_property": ["HSE06 single point with band energies, 2 runs (24 atoms, 15 k-points, bands at 13 k-points, spin-polarised): 3.1 to 4.3 min each on 32 vCPUs (Intel Xeon).", "PBEsol+U single point, 2 runs (24 atoms, 6 k-points, spin-polarised): 25 to 27 s each on 4 vCPUs (Intel Xeon).", "PBEsol+U search for the lowest filling of the orbitals (24 atoms, 6 k-points, spin-polarised, light settings): 2.4 min on 4 vCPUs (Intel Xeon).", "Together these used 4.2 vCPU-hours."]}}